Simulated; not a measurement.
{"formula": "CuRuTeO6", "space_group": "C2/c", "property": "Mössbauer parameters", "of": {"nucleus": "99Ru"}, "method": {"name": "r²SCAN", "program": "dft", "known_error": "In our tests its isomer shifts missed 11 measured ones by 0.06 mm/s on average, of a range of 1.9."}, "notes": ["The parameters are for atoms at rest. Velocities are for the γ ray of 89.4 keV. They are calculated without the U, on the structure and in the magnetic order that r²SCAN+U gave. The coupling is eQVzz, for the excited level's tabulated quadrupole moment Q of +231 mb (Stone, IAEA, INDC(NDS)-0833, 2021).", "The hyperfine field rests on the calculated magnetic order, leaves out its orbital and dipolar parts, which can be as large, and isn't given as a value. In our tests on two oxides, with parallel spins, it was 0.9 and 2.9 times the measured one.", "The isomer shift is against Ru metal, from the density at the nucleus by a straight line that is fitted to the measured shifts of 11 sites. Four of those are complex ions, which we calculated in salts of our own choice. We haven't compared this nucleus's calculated couplings with measured ones.", "Spin–orbit coupling is left out, which can move the gradients at and beside Te. In our tests it moved some heavy elements' by next to nothing, and Bi's in Bi₂Se₃ by over half.", "The gradients are those of the magnetic state, whose order, uneven filling of the orbitals or slight distortion can give a site a gradient or an asymmetry that the structure's symmetry forbids.", "The gradient at Ru depends on how its open d shell is filled, which spin–orbit coupling, left out here, can change. In our tests on four salts of Fe with nearly degenerate d orbitals, the splittings were mostly 1.6 to 3 times too large.", "The remaining notes are on the crystal's structure and ground state.", "The magnetic orders were compared without spin–orbit coupling, which is strong on Ru, and can change which is lowest.", "r²SCAN+U can choose the wrong magnetic order, or give one to a crystal that really has none.", "Where Cu is beyond divalent, the gap and the moments can be false: r²SCAN with a U gave both to LaCuO₃, whose films are paramagnetic metals (Wang et al., arXiv:2504.07369, 2025).", "With a U, an order of the d orbitals can distort a crystal far more than it really does."], "caution": "The crystal's structure or ground state is in some doubt; see the notes after the results.", "structure": {"cell": {"a": 5.004, "b": 9.101, "c": 8.913, "beta": 91.61}, "sites": [["Cu", "4a", 0, 0, 0], ["Ru", "4e", 0, 0.3157, 0.25], ["Te", "4e", 0, 0.6424, 0.25], ["O", "8f", 0.155, 0.4824, 0.3686], ["O", "8f", 0.1805, 0.2034, 0.8639], ["O", "8f", 0.1819, 0.1516, 0.3708]], "relaxed_in": "r²SCAN+U (U = 3 eV on Cu)", "starting_structure": "a calculated one from the Alexandria database"}, "values": {"sites": {"Ru": {"isomer_shift_mm_per_s": -0.21, "quadrupole_coupling_mm_per_s": 0.6, "Vzz_1e21_V_per_m2": 7.7, "asymmetry": 0.2, "Vzz_axis": "at 20° to its shortest bond (to O)", "contact_hyperfine_field_T": null}}}, "ground_state": {"method": "r²SCAN+U", "program": "dft", "energy_above_hull_meV_per_atom": 76, "magnetic_order": "antiferromagnetic", "kind_of_order_is_decided_in_this_method": false}, "notes_on_the_results": {"notes": ["At Ru the calculation gives a contact hyperfine field of size 32.4 T.", "By Löwdin's projections, Ru's d orbitals hold 6.17 electrons, and dxy + dx²−y² − (dxz + dyz)/2 − dz² is +0.41, with z along the axis of Vzz. These counts move charge from anions to cations, so they compare only between sites with like neighbours, and to about 0.03 electron. A positive imbalance makes Vzz more positive, but uneven p orbitals, which aren't counted, often outweigh it.", "The remaining notes are on the crystal's structure and ground state.", "The crystal's relaxation began in space group P-31c with 18 atoms in the primitive cell, and didn't keep that symmetry.", "The electrons with a U may settle in several states, and this is the lowest that a search found in this cell.", "The ground state's band edges weren't searched for again with spin–orbit coupling, so its gap with that may be too wide.", "The crystal has moments on Ru, which has no U, and in our tests on such compounds the gap in r²SCAN+U was typically a third of HSE06's."]}, "run_times": {"this_property": ["r²SCAN single point, 3 runs (36 atoms, spin-polarised): from 40 s (24 k-points) to 1.8 min (90 k-points) on 16 vCPUs (AMD EPYC), summing to 4.1 min.", "r²SCAN single point with electric field gradients (36 atoms, 90 k-points, spin-polarised): 90 s on 16 vCPUs (AMD EPYC).", "Together these used 89 vCPU-minutes."]}}